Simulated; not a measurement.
{"formula": "BaMnFeF7", "space_group": "C2/c", "property": "orbital make-up of the electronic states", "method": {"name": "r²SCAN+U (U = 1.7 eV on Mn and 2.5 eV on Fe), with Löwdin's projections of the states", "program": "our DFT code", "known_error": "In our tests on eleven compounds of Cr to Ni, VASP's U, which acts on other orbitals than our DFT code's, gave the d states 1 to 9 points more of the valence edge, in one made the lowest empty state another band's, and moved the d states' centre up by up to 0.4 eV and the anion's p down by up to 0.6 in the five where those were compared, while another choice of orbitals often changes a share by 10 to 60% of itself."}, "notes": ["Our DFT code projects the states on free atoms' orbitals, made orthogonal by Löwdin's method, and our own script averages over energy, so counts and shares are approximate.", "A shell's centre is the mean energy of the middle 80% of its filled states, over all its element's atoms, and its marks are the means around their 10% and 90% points. Its count includes its share of the bonds, so a formally empty shell has one too.", "What a shell has below the lowest energy that is counted, as in the 2s bands of N, O and F, is left out, so its count can be short.", "Energies are from the valence-band top, and states are counted down to −12 eV, or −17 for Ba 5p. A shell may have gaps between its marks, so its centre is a mean and needn't be a level. Weight in a distant band can pull a mark far out, and the centre too.", "The U lowers the filled states of the shell that it acts on and raises the empty ones, so these figures depend on its size.", "The shares of the highest filled and the lowest empty state are means over any states that are degenerate with them. Those within 0.3 eV can differ, since a flatter band nearby can outweigh that state.", "The rest of the states lies in shells that aren't named, such as most elements' outer s, or in no orbital, as between the atoms. Most metals' empty p shells aren't projected on, so their neighbours' counts and shares take in part of that weight.", "The empty d shell of Ba is projected on for the shares, and not for the counts.", "The d shell of Ba is wide enough to take in part of the neighbours' states, so its weight in the filled states can be too high.", "These states are calculated without spin–orbit coupling, which would split Ba 5p.", "The remaining notes are on the crystal's structure and ground state.", "In our tests on five chlorides and bromides, the gap in r²SCAN with a U was up to 1.5 eV too narrow. We have tested no fluoride, whose gap may be several eV too narrow.", "r²SCAN+U can choose the wrong magnetic order, or give one to a crystal that really has none."], "structure": {"cell": {"a": 13.796, "b": 5.317, "c": 14.74, "beta": 90.86}, "sites": [["Ba", "8f", 0.1905, 0.4537, 0.121], ["Mn", "4a", 0, 0, 0], ["Mn", "4e", 0, 0.9577, 0.25], ["Fe", "8f", 0.1184, 0.5001, 0.3742], ["F", "8f", 0.008, 0.3785, 0.6607], ["F", "8f", 0.0539, 0.0952, 0.1279], ["F", "8f", 0.0803, 0.3288, 0.4837], ["F", "8f", 0.1201, 0.2123, 0.2957], ["F", "8f", 0.1286, 0.1956, 0.9533], ["F", "8f", 0.1682, 0.2887, 0.7767], ["F", "8f", 0.25, 0.0612, 0.5869]], "relaxed_in": "r²SCAN+U (U = 1.7 eV on Mn and 2.5 eV on Fe)", "starting_structure": "a measured one from the Crystallography Open Database"}, "values": {"filled_shells": {"Ba 5p": {"electrons_per_atom": 6.0, "centre_eV": -11.23, "lower_mark_eV": -11.3, "upper_mark_eV": -10.2}, "Mn 3d": {"electrons_per_atom": 5.1, "centre_eV": -2.06, "lower_mark_eV": -5.2, "upper_mark_eV": -0.5}, "Fe 3d": {"electrons_per_atom": 5.5, "centre_eV": -7.09, "lower_mark_eV": -8.3, "upper_mark_eV": -3.2}, "F 2p": {"electrons_per_atom": 5.7, "centre_eV": -4.36, "lower_mark_eV": -6.1, "upper_mark_eV": -3.0}}, "shares_within_0.3_eV_of_the_valence_band_top_percent": {"Mn 3d": 66, "F 2p": 28, "Fe 3d": 2, "the rest": 3}, "shares_within_0.3_eV_of_the_conduction_band_bottom_percent": {"Fe 3d": 91, "F 2p": 7, "the rest": 1}, "shares_of_the_highest_filled_state_percent": {"Mn 3d": 66, "F 2p": 30, "Fe 3d": 2, "the rest": 2}, "shares_of_the_lowest_empty_state_percent": {"Fe 3d": 93, "F 2p": 6}}, "ground_state": {"method": "r²SCAN+U", "program": "our DFT code", "energy_above_hull_meV_per_atom": 0, "magnetic_order": "ferrimagnetic"}, "notes_on_the_results": {"notes": ["The highest energy at which Ba 5p holds most of the states is −11.07 eV, and the next band begins 2.70 eV above that."]}, "run_times": {"this_property": ["Our DFT code, r²SCAN+U single point with density of states, 2 runs (40 atoms, 75 k-points, 484-point k-mesh for the density of states, spin-polarised): 5.5 to 6.7 min each on 16 vCPUs (AMD EPYC).", "Of these, the runs added for the analysis of the shells (methods run: r²SCAN+U) used 1.8 vCPU-hours.", "Of these, the runs added for the analysis of the band edges (methods run: r²SCAN+U) used 87 vCPU-minutes.", "A calculation may also rest on runs that weren't added for it."]}}